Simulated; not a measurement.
{"formula": "AlTa6C3S6", "space_group": "C2/m", "property": "relaxed structure and formation energy", "method": {"name": "r²SCAN", "program": "dft", "known_error": "On compounds other than oxides and halides in our tests, it missed measured formation enthalpies by 0.06 eV per atom and volumes by 1.6% on average. Its competing phases and elements may have used any of our builds. Put on one zero, their energies agreed within 0.13 meV per atom in nine of ten, but about one magnetic run in fifty ended in another state."}, "notes": ["A learned potential took the relaxation's first steps, and DFT finished it. No distortion of lower symmetry was looked for, except any that an order of spins or orbitals brings, so the crystal may be unstable against one.", "The values with spin–orbit coupling rest on a further run, with no atom moved. All the others leave it out.", "The hull is built from a list of measured and predicted phases of these elements, in the same method. Most of those were relaxed by a learned potential and then loosely by DFT, which in a few left the potential's cell as it was.", "In our tests the cohesive energies of 22 transition metals missed by 0.4 eV per atom on average, and a compound carries its elements' errors in proportion.", "The states at the Fermi level are averaged over about 0.1 eV.", "A label such as Ta1 counts that element's sites, in the structure's order.", "Our list of phases has no other structure of this formula, so none was compared."], "structure": {"cell": {"a": 5.757, "b": 9.972, "c": 8.714, "beta": 102.9}, "sites": [["Al", "2a", 0, 0, 0], ["Ta", "4i", 0.1207, 0, 0.373], ["Ta", "8j", 0.1231, 0.3345, 0.3675], ["C", "2d", 0, 0.5, 0.5], ["C", "4h", 0, 0.1711, 0.5], ["S", "4i", 0.275, 0, 0.8291], ["S", "8j", 0.2221, 0.1653, 0.1737]], "relaxed_in": "r²SCAN", "before_relaxation": {"source": "a guess, made by putting other elements into another crystal's structure, and relaxing or resizing it with learned potentials", "space_group": "C2/m", "cell": {"a": 5.749, "b": 9.953, "c": 8.719, "beta": 102.7}, "sites": [["Al", "2a", 0, 0, 0], ["Ta", "4i", 0.1245, 0, 0.3727], ["Ta", "8j", 0.1216, 0.3332, 0.366], ["C", "2d", 0, 0.5, 0.5], ["C", "4h", 0, 0.1684, 0.5], ["S", "4i", 0.2712, 0, 0.827], ["S", "8j", 0.2223, 0.1645, 0.1736]]}}, "values": {"formation_energy_eV_per_atom": -1.03, "energy_above_hull_meV_per_atom": 23, "cohesive_energy_eV_per_atom": 6.77, "band_gap_eV": 0.0, "states_at_fermi_level_per_eV_per_atom": 0.25, "unenhanced_sommerfeld_coefficient_mJ_per_K2_per_mol_of_atoms": 0.58, "density_g_per_cm3": 9.13, "volume_Å3_per_atom": 15.24, "magnetic_order": "none", "formation_energy_with_spin_orbit_eV_per_atom": -1.024, "band_gap_with_spin_orbit_eV": 0.0, "states_at_fermi_level_with_spin_orbit_per_eV_per_atom": 0.25, "dimensions_of_bonding": 3, "is_polar": false, "nearest_neighbours_Å": {"Ta–C": 2.2, "Al–S": 2.4}, "neighbours": {"Al": "6 S at 2.40 Å [AlS₆ octahedron, angles 87 to 93°]", "Ta1 and Ta2": "3 C at 2.20 to 2.23 Å, 3 S at 2.54 to 2.55 Å and 3 Ta at 2.86 to 2.97 Å [TaC₃S₃ octahedron, angles 80 to 100°]", "C1 and C2": "6 Ta at 2.20 to 2.23 Å", "S1 and S2": "1 Al at 2.40 Å and 3 Ta at 2.54 to 2.55 Å"}, "shortest_distances_of_other_pairs_Å": {"Al–Ta": 3.17}, "lowest_mixture_of_other_formulas": [{"formula": "Ta2CS2", "space_group": "P3m1", "share_of_atoms": 0.352, "formation_energy_eV_per_atom": -1.077, "structure_is_from": "our own calculations"}, {"formula": "AlTa3S6", "space_group": "P6_3/mcm", "share_of_atoms": 0.312, "formation_energy_eV_per_atom": -1.253, "structure_is_by_analogy": true}, {"formula": "Ta6C5", "space_group": "P3_112", "share_of_atoms": 0.258, "formation_energy_eV_per_atom": -0.718, "structure_is_by_analogy": true}, {"formula": "Al2S3", "space_group": "I4_1/amd", "share_of_atoms": 0.078, "formation_energy_eV_per_atom": -1.244, "structure_is_from": "the Materials Project"}], "energy_above_that_mixture_meV_per_atom": 23}, "notes_on_the_results": {"notes": ["Through its 6 S, Al shares faces with 2 Ta, and corners with 12 Ta. Through its 3 C and 3 S, Ta1 shares a face with 1 Al, edges with 9 Ta, and corners with 3 Ta (Ta–C–Ta 178 to 180°). Through its 3 C and 3 S, Ta2 shares edges with 9 Ta, and corners with 3 Al and 3 Ta (Ta–C–Ta 177 to 180°).", "The formation energy is relative to fcc Al, bcc Ta, graphite and orthorhombic S₈.", "The relaxed crystal is itself among the listed phases, one built by analogy with a form of TiTa₆C₃S₆.", "No lower state came from starting with parallel spins."]}, "run_times": {"relaxation_and_ground_state": ["The learned potential PET-MAD, first guess at the structure, which DFT may not use (16 atoms): 10 s on 4 vCPUs (AMD EPYC).", "r²SCAN single point, 2 runs (16 atoms): 16 s (45 k-points, spin-polarised) and 17 s (144 k-points, light settings) on 4 vCPUs (AMD EPYC).", "r²SCAN single point, 3 runs (16 atoms): from 8 s (144 k-points, spin-polarised, light settings) to 13 s (375 k-points) on 16 vCPUs (AMD EPYC), summing to 30 s.", "r²SCAN relaxation (16 atoms, 196 k-points, 6 steps): 18 s on 16 vCPUs (AMD EPYC).", "r²SCAN single point with band energies (16 atoms, 192 k-points, bands at 298 k-points): 24 s on 16 vCPUs (AMD EPYC).", "r²SCAN single point with density of states (16 atoms, 81 k-points, 648-point k-mesh for the density of states): 16 s on 16 vCPUs (AMD EPYC).", "r²SCAN+SOC single point with density of states (16 atoms, 81 k-points, 648-point k-mesh for the density of states): 52 s on 16 vCPUs (AMD EPYC).", "Together these used 40 vCPU-minutes."]}}